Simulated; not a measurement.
{"formula": "CuNb13O33", "space_group": "C2/m", "property": "point defect", "of": {"defect": "Dy on Cu's site"}, "method": {"name": "r²SCAN supercell at one k-point, searched from several starting structures in PBEsol, corrected for its size, and set against HSE06's band edges, with the 4f electrons of Dy held in the core, as many as Dy³⁺ has", "program": "VASP 6.6.1, with our DFT code for the band edges and the permittivity, and pydefect 0.10.1 for the correction", "known_error": "This sort of defect wasn't checked systematically, but donors' levels deeper than 0.1 eV were 0.4 eV from measured ones on average, and anion vacancies' 0.6 eV; any level at which the 4f shell of Dy gains or loses an electron is missing, and so is any charge that needs one; formation energies were 0.5 eV off for Schottky and Frenkel pairs, nearly all in halides, and a like calculation of neutral oxygen vacancies was 0.8 eV off."}, "notes": ["Only the nearest neighbours are listed, so longer bonds may be left out.", "The remaining notes are on the crystal's structure and ground state.", "r²SCAN binds monovalent Cu in oxides too weakly against divalent Cu and the metal, by about 0.1 eV for each Cu atom in our test against measurement. So it makes Cu₂O unstable against CuO and Cu, though the real one is stable.", "r²SCAN puts Cu's and Ag's filled d levels too high, so such a compound's gap is typically 0.8 to 1.5 eV too narrow, and can close."], "caution": "Some of these results are doubtful; see the notes after them.", "structure": {"cell": {"a": 22.619, "b": 3.811, "c": 15.502, "beta": 91.55}, "sites": [["Cu", "2a", 0, 0, 0], ["Nb", "2c", 0, 0, 0.5], ["Nb", "4i", 0.0694, 0, 0.7285], ["Nb", "4i", 0.088, 0, 0.1805], ["Nb", "4i", 0.1389, 0, 0.9665], ["Nb", "4i", 0.156, 0, 0.4082], ["Nb", "4i", 0.2242, 0, 0.6384], ["Nb", "4i", 0.2927, 0, 0.8726], ["O", "2d", 0, 0.5, 0.5], ["O", "4i", 0.0125, 0, 0.2116], ["O", "4i", 0.0345, 0, 0.6198], ["O", "4i", 0.0731, 0, 0.0486], ["O", "4i", 0.0825, 0, 0.4531], ["O", "4i", 0.102, 0, 0.8649], ["O", "4i", 0.129, 0, 0.2896], ["O", "4i", 0.1526, 0, 0.6931], ["O", "4i", 0.1821, 0, 0.113], ["O", "4i", 0.1959, 0, 0.5267], ["O", "4i", 0.2235, 0, 0.9307], ["O", "4i", 0.2512, 0, 0.3624], ["O", "4i", 0.2664, 0, 0.7637], ["O", "4i", 0.3201, 0, 0.5989], ["O", "4i", 0.3456, 0, 0.0028], ["O", "4i", 0.3884, 0, 0.8336], ["O", "4i", 0.4294, 0, 0.2536]], "relaxed_in": "r²SCAN", "starting_structure": "a measured one from the Crystallography Open Database"}, "values": {"host_band_gap_eV": 1.97, "stable_charges": [2, 1, 0], "further_charges_may_be_stable": true, "transition_levels": [{"charges": "+2/+1", "above_valence_band_eV": 1.97, "below_conduction_band_eV": 0.01, "kind": "shallow donor"}, {"charges": "+1/0", "above_valence_band_eV": 1.97, "below_conduction_band_eV": 0.0, "kind": "shallow donor"}], "formation_energy_with_fermi_level_at_valence_band_top_eV": {"+2": -0.53, "+1": 1.44, "0": 3.41}, "formation_energy_with_fermi_level_in_mid_gap_eV": 1.44, "growth_for_these_energies": {"favours_the_defect": "most", "chemical_potentials_from_elements_at_0_K_eV": {"Dy": -8.5, "Cu": 0.0}, "in_equilibrium_with": ["elemental Cu", "solid CuO from the Materials Project", "solid Nb₂O₅ from the Materials Project", "solid DyNbO₄ from the Materials Project"]}}, "ground_state": {"method": "r²SCAN", "program": "our DFT code", "energy_above_hull_meV_per_atom": 3, "magnetic_order": "none"}, "notes_on_the_results": {"notes": ["By its imaginary polar vibration the perfect crystal would distort at 0 K, and these numbers are for the undistorted form.", "Charges from +2 to 0 were calculated, in a supercell of 141 atoms whose images lie 11.4 Å apart. There, at one mean-value k-point, away from Γ, VASP relaxed seven defect structures with PBEsol, and then, with r²SCAN, the best at each charge that the defect held. A relaxation stops, often at its first step in the second functional, once it is predicted to gain under 4 meV more in the first or 8 meV in the second, and that gain is counted. One that runs out of steps may have up to 50 meV left. The size correction (after Kumagai and Oba) uses a static permittivity taken as 42 to over 200 by axis. In our DFT code's perturbation theory with r²SCAN a polar vibration is imaginary, at 131i cm⁻¹, so the crystal has no static permittivity of its own, and that vibration is taken as real and very soft.", "Aligned by the mean electrostatic potential, HSE06's valence-band top lies 0.67 eV below r²SCAN's, and its conduction-band bottom 0.26 eV above r²SCAN's, whose gap is 1.04 eV with the supercell's settings. Unless it is said below, a deep level stays put while those edges move, so its depth changes by that edge's shift.", "The level (+2/+1) is shallow: no deeper state of its electron was found by a search that began in PBEsol, and a hydrogen-like model with a calculated band mass of 0.83 free-electron masses binds it by under 0.01 eV. The level (+1/0) is shallow: no deeper state of its electron was found by a search that began in PBEsol, and a hydrogen-like model with a calculated band mass of 0.83 free-electron masses binds it by under 0.01 eV.", "At a charge of +2, it has 5 O at 2.24 to 2.46 Å, where Cu had 2 O at 1.80 Å, and lies 1.9 Å off the site.", "These energies put the crystal 3 meV per atom above its competing phases of other formulas, which is within the functional's error, so it is taken as level with them, which narrows the chemical potentials' range or fixes them.", "The 4f electrons of Dy are held in the core, so any band edge, level or trapping that they would bring is left out. No run was made at a negative charge, since the search stops where PBEsol shows no level of the defect's own for more electrons, so such a state isn't ruled out.", "O₂ is taken as no richer than at 1000 K and 1 bar, and all else is at 0 K. With the Fermi level less than 0.27 eV above the valence-band top its energy is below zero, so it would form until it had pushed the Fermi level back."]}, "run_times": {"this_property": ["Our DFT code, r²SCAN single point (47 atoms, 20 k-points): 11 s on 16 vCPUs (AMD EPYC).", "Our DFT code, HSE06 single point with band energies (47 atoms, 20 k-points, bands at 3 k-points): 8.5 min on 32 vCPUs (Intel Xeon).", "Our DFT code, r²SCAN single point with band energies (47 atoms, 40 k-points, bands at 4 k-points): 11 s on 16 vCPUs (AMD EPYC).", "Our DFT code, r²SCAN DFPT Γ-point phonons, permittivity and Born charges with their ground state (47 atoms, 40 k-points, further k-points of its own for the field's response): 9.4 min on 16 vCPUs (AMD EPYC).", "pydefect, finite-size charge corrections, 9 runs: 2 to 6 s each on 4 vCPUs (AMD EPYC), summing to 36 s.", "Its runs, timed or not, include those on the perfect crystal, and any on an element, but not those behind its hull of competing phases."]}}